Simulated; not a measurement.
{"formula": "K2CeW3O12", "space_group": "R-3m", "property": "refractive index and optical absorption", "method": {"name": "r²SCAN by independent particles, moved to HSE06's gap, without excitons, local fields, phonons or spin–orbit coupling", "program": "dft", "known_error": "In our tests on 54 crystals with direct gaps over 1.2 eV, it missed the refractive index measured below the gap by 3% on average, while Abbe numbers were about a quarter too high, and absorption near the edge was often only half the measured."}, "notes": ["If p, d or f levels of W form a band edge, spin–orbit coupling mixes them, which can brighten a weak or forbidden transition, though not one that parity forbids. r²SCAN misplaces the f levels of Ce, so the transitions from or to them are unreliable.", "The onsets share the error of HSE06's gap. In our three tests on gaps that end in an empty f level, HSE06 without spin–orbit coupling lay 0 to 1.1 eV above the measured optical gap.", "Coordinates of k are in the reciprocal axes of the conventional cell.", "The remaining notes are on the crystal's structure and ground state.", "The gap in r²SCAN is typically 20 to 30% too narrow, by our tests.", "With spin–orbit coupling a gap in r²SCAN is usually too narrow, so it needn't be nearer the real one than the gap without."], "caution": "Some of these results are doubtful; see the notes after them.", "structure": {"cell": {"a": 7.382, "c": 18.83}, "sites": [["K", "6c", 0, 0, 0.3381], ["Ce", "3a", 0, 0, 0], ["W", "9d", 0.5, 0, 0.5], ["O", "18h", 0.1204, 0.8796, 0.1784], ["O", "18h", 0.1442, 0.8558, 0.9324]], "relaxed_in": "r²SCAN", "starting_structure": "a calculated one from the Alexandria database"}, "values": {"refractive_index_at_long_wavelengths": 2.11, "electronic_permittivity": 4.44, "refractive_index_at_589_nm": 2.21, "refractive_index_at_589_nm_by_polarisation": {"across c": 2.18, "along c": 2.26}, "birefringence_at_long_wavelengths": 0.07, "birefringence_at_589_nm": 0.081, "abbe_number": 15, "onset_of_direct_absorption_at_1_per_μm_eV": 3.7, "onset_above_band_gap_eV": 0.35, "onset_of_direct_absorption_at_10_per_μm_eV": 3.97, "direct_absorption_at_589_nm_per_μm": 0, "efficiency_of_an_ideal_solar_cell_0.5_μm_thick_by_direct_absorption_percent": 0.7}, "ground_state": {"method": "r²SCAN", "program": "dft", "energy_above_hull_meV_per_atom": 84, "magnetic_order": "none"}, "notes_on_the_results": {"notes": ["Every transition is moved up by 1.16 eV, which makes the least direct gap 3.34 eV, as in HSE06. That is also its band gap.", "The transition across r²SCAN's least direct gap, at the zone-boundary point k = (0, 0, 1.5), is forbidden or nearly so: its Kane energy 2|p|²/m is under 0.01 eV. The first transition at that point whose mean Kane energy is 1 eV or more lies 0.73 eV higher.", "Direct absorption that is under 1 per μm, but can still matter in a thick piece, begins at the least direct gap of 3.34 eV.", "The polarisations' onsets lie close together: their spread, from where one reaches 1 per μm to where all do, is 0.08 eV.", "Up to 10 eV, the mean ε₂, smoothed by 0.1 eV, has a peak of 9.6 at 5.7 eV.", "Spin–orbit coupling, which is left out, narrows the least direct gap by 0.07 eV, and may move the onsets by as much."]}, "run_times": {"this_property": ["HSE06 single point with band energies (18 atoms, 3×3×3 k-mesh, bands at 3 k-points): 29 s on 16 vCPUs (AMD EPYC).", "r²SCAN single point with independent-particle optics (18 atoms, 4×4×4 k-mesh, 160 bands, k·p interpolation between the k-points): 99 s on 4 vCPUs (Intel Xeon).", "r²SCAN single point with independent-particle optics (18 atoms, 4×4×4 k-mesh, 1 k-point for the optics, 55 empty bands): 37 s on 4 vCPUs (Intel Xeon).", "Together these used 17 vCPU-minutes."]}}